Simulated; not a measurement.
{"formula": "La2Ag2O2TeSe", "space_group": "P4mm", "property": "point defect", "of": {"defect": "Sr on Ag's site"}, "method": {"name": "HSE06 supercell at one k-point, with the atoms held where r²SCAN left them after a search in PBEsol, and corrected for its size", "program": "VASP 6.6.1, with our DFT code for the band gap and the permittivities, and pydefect 0.10.1 for the correction"}, "notes": ["Charges from +1 to −1 were calculated, in a supercell of 64 atoms whose images lie 11.8 Å apart. There, at one mean-value k-point, away from Γ, VASP relaxed eleven defect structures with PBEsol, and then, with r²SCAN, the best at each charge that the defect held. A relaxation stops, often at its first step in the second functional, once it is predicted to gain under 4 meV more in the first or 8 meV in the second, and that gain is counted. One that runs out of steps may have up to 50 meV left. The size correction (after Kumagai and Oba) uses a static permittivity of 17 to 23 by axis.", "This Sr has its usual valence at a charge of +1, so at −1 the last electrons may be trapped on the host's atoms beside it. Only the nearest neighbours are listed, so longer bonds may be left out.", "The remaining notes are on the crystal's structure and ground state.", "r²SCAN puts Cu's and Ag's filled d levels too high, so such a compound's gap is typically 0.6 to 1.1 eV too narrow, and can close.", "With spin–orbit coupling a gap in r²SCAN is usually too narrow, so it needn't be nearer the real one than the gap without."], "caution": "Some of these results are doubtful; see the notes after them.", "structure": {"cell": {"a": 4.183, "c": 9.701}, "sites": [["Ag", "2c", 0.5, 0, 0], ["La", "1a", 0, 0, 0.3555], ["La", "1b", 0.5, 0.5, 0.5995], ["O", "2c", 0.5, 0, 0.4788], ["Te", "1a", 0, 0, 0.7943], ["Se", "1b", 0.5, 0.5, 0.1888]], "relaxed_in": "r²SCAN", "starting_structure": "a calculated one from the Open Quantum Materials Database"}, "values": {"host_band_gap_eV": 2.05, "stable_charges": null, "transition_levels": [{"charges": "+1/-1", "above_valence_band_eV": null, "below_conduction_band_eV": null}]}, "ground_state": {"method": "r²SCAN", "program": "our DFT code", "energy_above_hull_meV_per_atom": 3, "magnetic_order": "none"}, "notes_on_the_results": {"notes": ["VASP then ran HSE06 on two of the defect's structures and on the perfect cell, with the atoms held. Those are the states that were stable in r²SCAN or might become so, and the hybrid hasn't tested any other charge. The valence-band top is the perfect cell's highest level, moved by r²SCAN's step from its k-point to the true top, and the gap of 2.0 eV is HSE06's by our DFT code. These values leave out spin–orbit coupling, which narrows the ground state's gap by 0.19 eV.", "As the Fermi level rises through the gap, the defect's charge seems to go from +1 to −1. (+1/−1) isn't settled: at a charge of 0, the search for a trapped electron found only one that has at most a quarter of its orbital on any one atom, and whose depth this method can't give. Such a carrier can still be a small polaron that one atom shares with its neighbours. By r²SCAN or r²SCAN+rVV10, with the self-interaction taken out, most that we examined had over two thirds of their orbital on seven atoms. Whatever that state's energy, the charges +1 and −1 cross 1.88 eV above the valence-band top and 0.17 eV below the conduction-band bottom, so the donor level is at least that deep. The charge of −1 may not be stable at all, since the state at a charge of 0 may lie lower.", "Counting from the valence-band top, the study from r²SCAN's energies, in the same gap, has (+1/−1) unsettled at 1.82 eV.", "At a charge of +1, it has 2 Se at 2.86 Å, 2 Te at 3.03 Å and 4 Ag at 3.15 Å, where Ag had 2 Se at 2.78 Å, 2 Te at 2.89 Å and 4 Ag at 2.96 Å. At a charge of −1, it has 2 Se at 2.96 Å, 2 Te at 3.04 to 3.12 Å and 5 Ag at 3.08 to 3.25 Å, where Ag had 2 Se at 2.78 Å, 2 Te at 2.89 Å and 4 Ag at 2.96 Å, and lies 0.3 Å off the site, and one Ag atom has moved 0.8 Å towards the defect's site."], "on_the_method": {"known_error": "Twenty donors' levels were 0.13 eV from measured ones on average, but the eight deeper than 0.1 eV were 0.3 off and the worst 1.2."}}, "run_times": {"this_property": ["Our DFT code, r²SCAN single point (8 atoms, 64 k-points): 11 s on 4 vCPUs (AMD EPYC).", "Our DFT code, HSE06 single point with band energies (8 atoms, 64 k-points, bands at 1 k-point): 46 s on 16 vCPUs (AMD EPYC).", "Our DFT code, r²SCAN single point with band energies (8 atoms, 147 k-points, bands at 4 k-points): 12 s on 4 vCPUs (AMD EPYC).", "Our DFT code, r²SCAN DFPT Γ-point phonons, permittivity and Born charges with their ground state (8 atoms, 100 k-points, further k-points of its own for the field's response): 39 s on 16 vCPUs (AMD EPYC).", "pydefect, finite-size charge corrections, 18 runs: 2 to 3 s each on 4 vCPUs, summing to 41 s.", "Its runs, timed or not, include those on the perfect crystal, and the semilocal search for the defect's structures."]}}